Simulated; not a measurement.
{"formula": "Zr4Fe3Ru", "space_group": "P4/mmm", "property": "electric field gradients and quadrupole couplings", "method": {"name": "r²SCAN", "program": "dft", "known_error": "In our tests on 74 crystals, none a known magnet or with a U, 83 quadrupole couplings lay typically 10% from the measured ones, but small ones can be far off, and in four salts with nearly degenerate d orbitals Fe's Mössbauer splittings were mostly 1.6 to 3 times too large."}, "notes": ["The gradients are those of the magnetic state, whose order, uneven filling of the orbitals or slight distortion can give a site a gradient or an asymmetry that the structure's symmetry forbids.", "The remaining notes are on the crystal's structure and ground state.", "r²SCAN puts the magnetic metals Cr, Fe and Co too low in energy beside many of their compounds, so one that has been made can seem unstable, most of all where that element is among its competing phases.", "r²SCAN can give a metal moments that are too large, or that the real one lacks, and can choose the wrong order."], "caution": "Some of these results are doubtful; see the notes after them.", "values": {"sites": null}, "structure": {"cell": {"a": 3.22, "c": 12.712}, "sites": [["Zr", "2g", 0, 0, 0.1236], ["Zr", "2g", 0, 0, 0.3705], ["Fe", "1c", 0.5, 0.5, 0], ["Fe", "2h", 0.5, 0.5, 0.2479], ["Ru", "1d", 0.5, 0.5, 0.5]], "relaxed_in": "r²SCAN", "starting_structure": "a calculated one from the Alexandria database"}, "ground_state": {"method": "r²SCAN", "program": "dft", "energy_above_hull_meV_per_atom": 88, "magnetic_order": "antiferromagnetic"}, "notes_on_the_results": {"notes": ["The gradients are for atoms at rest. Vzz is the tensor's principal value of largest size, in 10²¹ V/m², and η its asymmetry. C_Q is the size of eQVzz/h, for ¹⁰¹Ru, which has spin 5/2 and Q = +460 mb (Stone, IAEA, INDC(NDS)-0833, 2021). A site's number counts its element's sites in the structure's order. None is given as a value, since a gradient at Ru didn't settle.", "The gradient at Ru didn't settle, since its Vzz of about +0.20 changes by 0.10 on a coarser mesh of k-points.", "Vzz at other sites: Zr1 +1.77, Zr2 +0.21, Fe1 −0.94, Fe2 −0.23. Vzz at Fe2 is unsure, since it changes much with the k-points.", "At another element's site that isn't called unsure, a coarser mesh of k-points may change the gradient by up to a quarter, or by 0.04 × 10²¹ V/m² where it is small."]}, "run_times": {"this_property": ["r²SCAN single point with electric field gradients, 2 runs (16 atoms, spin-polarised): 48 s (324 k-points) and 69 s (784 k-points) on 16 vCPUs (AMD EPYC)."]}}